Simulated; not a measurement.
{"formula": "Sc5Mg4Zr", "space_group": "P4/mmm", "property": "magnetic moments under pressure", "method": {"name": "r²SCAN, from cells of slightly less and more volume with the shape and atoms relaxed, at 0 K", "program": "dft", "known_error": "In our tests of r²SCAN on three strongly magnetic metals, the net moment's fall with pressure was within 12% of the measured one in two of them, but three times too small in YFe₂, and in 29 crystals whose d ln m/d ln V was 1 or more, another meta-GGA found no magnetic order in half, and typically differed by a factor of two in the rest."}, "caution": "The crystal's structure or ground state is in some doubt; see the notes after the results.", "structure": {"cell": {"a": 3.4, "c": 20.291}, "sites": [["Sc", "1a", 0, 0, 0], ["Sc", "2g", 0, 0, 0.1945], ["Sc", "2g", 0, 0, 0.3972], ["Mg", "2h", 0.5, 0.5, 0.0974], ["Mg", "2h", 0.5, 0.5, 0.2941], ["Zr", "1d", 0.5, 0.5, 0.5]], "relaxed_in": "r²SCAN", "starting_structure": "a calculated one from the Alexandria database"}, "values": {"log_moment_slope_with_log_volume": 0.97, "hydrostatic_bulk_modulus_GPa": 53.5}, "ground_state": {"method": "r²SCAN", "program": "dft", "energy_above_hull_meV_per_atom": 17, "magnetic_order": "antiferromagnetic", "kind_of_order_is_decided_in_this_method": false}, "notes_on_the_results": {"notes": ["With 2% less and more volume (steps of 0.02 in ln V), and the shape and atoms relaxed, in the same magnetic order, the pressure changes by +1.11 and −1.03 GPa, which is a bulk modulus of 53.5 GPa. Each 1% of volume changes a by 0.16% and c by 0.68%.", "The integral of the spin density's size, which is 0.13 μB per atom, changes by −2.03% when squeezed and by +1.84% when stretched, so d ln m/d ln V is 0.97.", "The remaining notes are on the crystal's structure and ground state.", "The magnetic order is undecided, since the lowest states are too close to rank with confidence. Only some starts reach its moments, and DFT often gives such a metal moments that the real one lacks, so this one's may not be real."]}, "run_times": {"this_property": ["r²SCAN relaxation in a fixed cell, 7 runs (20 atoms, 200 k-points, spin-polarised): from 50 s (1 step) to 94 s (3 steps) on 16 vCPUs (AMD EPYC), summing to 8.2 min."]}}